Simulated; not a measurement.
{"formula": "AgCuAlF6", "space_group": "C2/c", "property": "orbital make-up of the electronic states", "method": {"name": "r²SCAN+U (U = 3 eV on Cu), with Löwdin's projections of the states", "program": "our DFT code", "known_error": "In our tests on eleven compounds of Cr to Ni, VASP's U, which acts on other orbitals than our DFT code's, gave the d states 1 to 9 points more of the valence edge, in one made the lowest empty state another band's, and moved the d states' centre up by up to 0.4 eV and the anion's p down by up to 0.6 in the five where those were compared, while another choice of orbitals often changes a share by 10 to 60% of itself."}, "notes": ["Our DFT code projects the states on free atoms' orbitals, made orthogonal by Löwdin's method, and our own script averages over energy, so counts and shares are approximate.", "A shell's centre is the mean energy of the middle 80% of its filled states, over all its element's atoms, and its marks are the means around their 10% and 90% points. Its count includes its share of the bonds, so a formally empty shell has one too.", "What a shell has below the lowest energy that is counted, as in the 2s bands of N, O and F, is left out, so its count can be short.", "Energies are from the valence-band top, and states are counted down to −12 eV. A shell may have gaps between its marks, so its centre is a mean and needn't be a level. Weight in a distant band can pull a mark far out, and the centre too.", "The U lowers the filled states of the shell that it acts on and raises the empty ones, so these figures depend on its size.", "The shares of the highest filled and the lowest empty state are means over any states that are degenerate with them. Those within 0.3 eV can differ, since a flatter band nearby can outweigh that state.", "The rest of the states lies in shells that aren't named, such as most elements' outer s, or in no orbital, as between the atoms. Most metals' empty p shells aren't projected on, so their neighbours' counts and shares take in part of that weight.", "The remaining notes are on the crystal's structure and ground state.", "In our tests on five chlorides and bromides, the gap in r²SCAN with a U was up to 1.5 eV too narrow. We have tested no fluoride, whose gap may be several eV too narrow.", "r²SCAN+U can choose the wrong magnetic order, or give one to a crystal that really has none.", "Where Cu is beyond divalent, the gap and the moments can be false: r²SCAN with a U gave both to LaCuO₃, whose films are paramagnetic metals (Wang et al., arXiv:2504.07369, 2025).", "With a U, an order of the d orbitals can distort a crystal far more than it really does."], "caution": "The crystal's structure or ground state is in some doubt; see the notes after the results.", "values": {"filled_shells": {"Ag 4d": {"electrons_per_atom": 10.0, "centre_eV": -0.65, "lower_mark_eV": -1.7, "upper_mark_eV": -0.1}, "Cu 3d": {"electrons_per_atom": 9.1, "centre_eV": -4.32, "lower_mark_eV": -6.8, "upper_mark_eV": -2.2}, "Al 3p": {"electrons_per_atom": 0.5, "centre_eV": -5.77, "lower_mark_eV": -6.7, "upper_mark_eV": -3.6}, "F 2p": {"electrons_per_atom": 5.7, "centre_eV": -4.64, "lower_mark_eV": -6.6, "upper_mark_eV": -2.9}}, "shares_within_0.3_eV_of_the_valence_band_top_percent": {"Ag 4d": 85, "F 2p": 13, "Cu 3d": 1, "the rest": 1}, "shares_within_0.3_eV_of_the_conduction_band_bottom_percent": {"Cu 3d": 79, "F 2p": 16, "Ag 4d": 1, "the rest": 3}, "shares_of_the_highest_filled_state_percent": {"Ag 4d": 81, "F 2p": 17, "Cu 3d": 1, "the rest": 1}, "shares_of_the_lowest_empty_state_percent": {"Cu 3d": 80, "F 2p": 15, "Ag 4d": 1, "Al 3p": 1, "the rest": 3}}, "structure": {"cell": {"a": 5.06, "b": 9.031, "c": 10.303, "beta": 90.49}, "sites": [["Ag", "4a", 0, 0, 0], ["Cu", "4e", 0, 0.329, 0.25], ["Al", "4e", 0, 0.6631, 0.25], ["F", "8f", 0.1384, 0.4819, 0.6526], ["F", "8f", 0.1763, 0.1932, 0.656], ["F", "8f", 0.2169, 0.1781, 0.1439]], "relaxed_in": "r²SCAN+U (U = 3 eV on Cu)", "starting_structure": "a calculated one from the Alexandria database"}, "ground_state": {"method": "r²SCAN+U", "program": "our DFT code", "energy_above_hull_meV_per_atom": 43, "magnetic_order": "antiferromagnetic", "kind_of_order_is_decided_in_this_method": false}, "notes_on_the_results": {"notes": ["The remaining notes are on the crystal's structure and ground state.", "The crystal's relaxation began in space group P-31c with 18 atoms in the primitive cell, and didn't keep that symmetry.", "The magnetic order is undecided, since the lowest states are too close to rank with confidence.", "The gap depends on the order: in r²SCAN+U and on the same k-points, another state, with a net moment of 1.0 μB per formula unit, has a gap that is 0.06 eV narrower.", "The electrons with a U may settle in several states, and this is the lowest that a search found in this cell."]}, "run_times": {"this_property": ["Our DFT code, r²SCAN+U single point with density of states (18 atoms, 108 k-points, 1,014-point k-mesh for the density of states, spin-polarised): 2.2 min on 16 vCPUs (AMD EPYC)."]}}